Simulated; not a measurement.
{"formula": "FeIr", "space_group": "C2/m", "property": "magnetic ground state among collinear orders", "method": {"name": "r²SCAN", "program": "dft", "known_error": "On metals of V to Ni other than oxides and halides in our tests, it told rightly whether a magnet has a net moment or is an antiferromagnet in 82 of 96, made strong magnets' net moments 14% too large on average, and gave moments to 13 of 22 that have no magnetic order. Its competing phases and elements may have used any of our builds. Put on one zero, their energies agreed within 0.13 meV per atom in nine of ten, but about one magnetic run in fifty ended in another state."}, "notes": ["The moments are spins alone, and a site's is that within a sphere whose radius is about 0.4 of its atom's shortest bond.", "The values with spin–orbit coupling rest on a further run, with no atom moved and the spins started along c. All the others leave it out.", "r²SCAN puts the magnetic metals Cr, Fe and Co too low in energy beside many of their compounds, so one that has been made can seem unstable, most of all where that element is among its competing phases.", "Plain r²SCAN's moments in the antiferromagnetic metals that we tested were about right where the measured ones are large, but 1 to 2 μB too high where those are about 2 μB or less. Plain r²SCAN also gives moments, small or large, to many metals that have no magnetic order."], "caution": "Some of these results are doubtful; see the notes after them.", "structure": {"cell": {"a": 9.981, "b": 2.718, "c": 4.493, "beta": 119.12}, "sites": [["Fe", "4i", 0.121, 0, 0.4504], ["Ir", "4i", 0.3729, 0, 0.0384]], "relaxed_in": "r²SCAN", "starting_structure": "a calculated one from the Alexandria database"}, "values": {"magnetic_order": "antiferromagnetic", "kind_of_order_is_decided_in_this_method": true, "net_moment_μB_per_formula_unit": 0.0, "site_moments_μB": {"Fe": [3.12, -3.12], "Ir": [0.05, -0.05]}, "with_spin_orbit": {"sizes_of_spin_moments_μB": {"Fe": 3.11}}, "without_it_on_the_same_k_points": {"sizes_of_spin_moments_μB": {"Fe": 3.12}}, "list_of_orders": [{"order": "the ground state's order (spins opposed in all of the Fe–Fe pairs at 2.64 Å, none at 2.73 Å, all at 2.75 Å and none at 3.67 Å)", "energy_meV_per_magnetic_atom": -97}, {"order": "spins opposed in all of the Fe–Fe pairs at 2.64 Å, none at 2.73 Å, none at 2.75 Å and none at 3.67 Å", "energy_meV_per_magnetic_atom": -76}, {"order": "spins opposed in none of the Fe–Fe pairs at 2.64 Å, none at 2.73 Å, none at 2.75 Å and all at 3.67 Å", "energy_meV_per_magnetic_atom": -67}, {"order": "spins opposed in none of the Fe–Fe pairs at 2.64 Å, all at 2.73 Å, half at 2.75 Å and none at 3.67 Å", "energy_meV_per_magnetic_atom": -58}, {"order": "parallel spins", "energy_meV_per_magnetic_atom": 0}]}, "ground_state": {"method": "r²SCAN", "program": "dft", "energy_above_hull_meV_per_atom": 79}, "notes_on_the_results": {"notes": ["By their coarse meshes of k-points, the list's energies can be several meV off.", "The crystal lies 79 meV per atom above another structure of this formula, one built by analogy with a form of FeRh, in space group Pm-3m.", "Spins are opposed in all of the Fe–Fe pairs at 2.66 Å and in none at 2.72 Å.", "This is the lowest state found from 14 collinear starts. The list's distances and energies, per Fe, are from rougher runs with fewer k-points, on the structure relaxed from parallel spins. With the two compared states relaxed and with the full k-points, this state lies 120 meV per Fe below parallel spins. The list leaves out further states, from −50 up."]}}